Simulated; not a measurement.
{"series": "The residual resistivity of amorphous Ti–Al–N with Ti:Al about 2:3", "what_changes": "the share of N", "about": "These values are gathered from the members' own records, and the series may have further members that aren't given here. A pair of members is compared in the methods that have both. The methods disagree on it if two put it in opposite orders, each by more than any stated margin, and it's otherwise too close to tell if one is within that margin. Signs are counted likewise. A percentage is null where the mean size is within the margin. Agreement between methods doesn't show that they're right.", "quantities": [{"quantity": "the residual resistivity, in µΩ·cm", "methods_and_checks": ["The Kubo–Greenwood formula on plane-wave DFT in VASP, with our own extrapolation from an added scattering rate η to none, in three glasses of about 140 atoms that a learned potential quenched, with their atoms at rest after relaxations by a learned potential and then PBEsol. The cells' scatter leaves a value unsure by several per cent or more, in all the methods alike, so close members' order is unsure. We haven't tested the size of the glass's cell, or the speed of its quench. This method missed its lab check on glasses. r²SCAN (or PBEsol, for one with moments) was off by a factor of 1.5 on average, where our limit for passing is 1.35, against the measured resistivities of 14 amorphous alloys of transition metals with Si, Al or N. It was too low for 12 of them, and sevenfold too low for the richest in Si. It also put two of Ti with Si in the wrong order, among three pairs that differ only in composition. All were of two elements, only one had N, and none had Cu, Ru, Rh, Ir, B, C, O or two transition metals."], "members": [{"member": "10.0 at.% N", "r²SCAN": 184.0, "PBEsol": 177.0, "LDA": 177.0}, {"member": "25.0 at.% N", "note": "Its elements have begun to part, on the scale of the whole cell, so the value may depend on the cell's size.", "r²SCAN": 197.0, "PBEsol": 189.0, "LDA": 188.0}], "agreement": {"margin": 10.0, "all methods": {"on_each_member's_sign": {"agree": 2, "disagree": 0}, "on_each_pair's_order": {"agree": 1, "disagree": 0}}, "PBEsol against r²SCAN": {"on_each_member's_sign": {"agree": 2, "disagree": 0}, "on_each_pair's_order": {"agree": 1, "disagree": 0}, "mean_difference": -7.5, "mean_absolute_difference_as_percent_of_the_mean_size": 3.9, "mean_absolute_difference_in_changes_between_members_as_percent_of_their_mean_size": 7.7}, "LDA against r²SCAN": {"on_each_member's_sign": {"agree": 2, "disagree": 0}, "on_each_pair's_order": {"agree": 1, "disagree": 0}, "mean_difference": -8.0, "mean_absolute_difference_as_percent_of_the_mean_size": 4.2, "mean_absolute_difference_in_changes_between_members_as_percent_of_their_mean_size": 15.4}}}]}